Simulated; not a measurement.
{"formula": "KPt2Se3", "space_group": "R-3m", "property": "spin–orbit splittings at the band edges", "method": {"name": "r²SCAN with spin–orbit coupling", "program": "dft", "known_error": "In our tests on 11 semiconductors with no atom heavier than tellurium, r²SCAN's split-off energies were typically 5% under the measured ones (in Carrier and Wei, arXiv:cond-mat/0403409), while its gaps are usually too narrow, and its spin splittings have had only one test against measurement (Sakano et al., arXiv:1205.3005)."}, "notes": ["The bands, and so the gap, were made self-consistent with spin–orbit coupling, with no atom moved.", "The crystal has an inversion, which with time reversal keeps every level twofold, so no band's spins are split.", "Coordinates of k are in the reciprocal axes of the conventional cell.", "The remaining notes are on the crystal's structure and ground state.", "With spin–orbit coupling a gap in r²SCAN+rVV10 is usually too narrow, so it needn't be nearer the real one than the gap without."], "caution": "The crystal's structure or ground state is in some doubt; see the notes after the results.", "structure": {"cell": {"a": 7.38, "c": 18.988}, "sites": [["K", "6c", 0, 0, 0.2008], ["Pt", "3a", 0, 0, 0], ["Pt", "9e", 0.5, 0, 0], ["Se", "18h", 0.1626, 0.8374, 0.6003]], "relaxed_in": "r²SCAN+rVV10", "starting_structure": "a calculated one from the Materials Project"}, "values": {"r²SCAN_gap_without_the_coupling_eV": 1.05, "r²SCAN_gap_with_the_coupling_eV": 0.91, "valence_top_at": "zone-boundary point k = (0, 0.5, 1)", "conduction_bottom_at": "zone-boundary point k = (0, 0.5, 1)", "valence_spin_splitting_meV": 0, "valence_spin_splitting_coefficient_α_eV_Å": 0, "conduction_spin_splitting_meV": 0, "conduction_spin_splitting_coefficient_α_eV_Å": 0}, "ground_state": {"method": "r²SCAN+rVV10", "program": "dft", "energy_above_hull_meV_per_atom": 0, "magnetic_order": "none"}, "notes_on_the_results": {"notes": ["Without the coupling, neither edge is a threefold level that lies clear of the other bands, so no split-off energy is given.", "The remaining notes are on the crystal's structure and ground state.", "At its size, the gap in r²SCAN+rVV10 is typically 20 to 40% too narrow, by our tests, and can be under half the real one."]}, "run_times": {"this_property": ["r²SCAN single point, 2 runs (12 atoms): 7 s (3×3×3 k-mesh) and 13 s (5×5×5 k-mesh) on 4 vCPUs (AMD EPYC).", "r²SCAN single point with band energies, 2 runs (12 atoms, 3×3×3 k-mesh): 8 s (bands at 6 k-points) and 18 s (bands at 33 k-points) on 4 vCPUs (AMD EPYC).", "r²SCAN+SOC single point with band energies (12 atoms, 3×3×3 k-mesh, with a search for the band edges over many further k-points): 10 s on 16 vCPUs (AMD EPYC).", "Together these used 5.7 vCPU-minutes."]}}